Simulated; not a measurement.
{"formula": "La2ZrIr3Ge4", "space_group": "P-4m2", "property": "Bader charges", "method": {"name": "r²SCAN, with Bader's analysis of the density", "program": "our DFT code", "known_error": "In our tests on over 100 crystals, our DFT code's and VASP's mean charges of an element differed by 0.01 e in the median, and by about 0.3 e at most, in perchlorates, where our DFT code's match a calculation with all the electrons."}, "notes": ["Sites are numbered by element in the order of the structure's list, and are given only where an element's atoms differ by 0.05 e or more.", "A Bader charge is not an oxidation state: in a salt it's usually smaller, and in an alloy it also counts how the atoms share the space.", "Our own script averages the atoms' charges, and gives any maximum of the density on a bond between two like atoms of a non-metal or metalloid to those atoms.", "Electrons between the atoms, as in an electride, count as an atom's unless the density has a maximum there.", "The values leave out spin–orbit coupling."], "structure": {"cell": {"a": 4.27, "c": 10.886}, "sites": [["La", "2g", 0, 0.5, 0.2655], ["Zr", "1a", 0, 0, 0], ["Ir", "1b", 0.5, 0.5, 0], ["Ir", "2g", 0, 0.5, 0.6177], ["Ge", "1c", 0.5, 0.5, 0.5], ["Ge", "1d", 0, 0, 0.5], ["Ge", "2g", 0, 0.5, 0.8463]], "relaxed_in": "r²SCAN", "starting_structure": "a calculated one from the Alexandria database"}, "values": {"mean_charges_e": {"La": 1.6, "Zr": 1.5, "Ir": -1.33, "Ge": -0.17}, "charges_of_unlike_sites_e": {"Ir1": -1.4, "Ir2": -1.3, "Ge1": 0.32, "Ge2": 0.33, "Ge3": -0.67}, "mean_basin_volumes_Å3": {"La": 21.0, "Zr": 15.1, "Ir": 24.0, "Ge": 17.4}}, "ground_state": {"method": "r²SCAN", "program": "our DFT code", "energy_above_hull_meV_per_atom": 82, "magnetic_order": "none"}, "run_times": {"this_property": ["Our DFT code, r²SCAN single point with Bader charges (10 atoms, 432 k-points): 37 s on 4 vCPUs (Intel Xeon)."]}}